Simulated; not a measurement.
{"property": "how strain changes a point defect's energies", "host": "bcc Ta", "formula": "Ta", "defect": "Sb on a site of Ta", "symbol": "Sb_Ta", "method": "Plane-wave PAW DFT, in a supercell of 128 sites with 6×6×6 k-points, Methfessel–Paxton smearing of 0.2 eV and the defect's own symmetry, at 0 K and without vibrations, dispersion or spin–orbit coupling. It started on that site and was rattled and relaxed, and no other site was searched. PBEsol relaxed the atoms to 0.005 eV/Å without strain, and to 0.01 at each strain of the series. r²SCAN and RPBE each moved the atoms again, without strain. Each method has its own lattice and elastic constants, and its cutoff's middle is 390 eV in PBEsol, 450 eV in r²SCAN and 390 eV in RPBE. Each relaxed cell was searched for lower electronic states of that symmetry. A strained one starts from the unstrained structure and magnetic order, so another form may come lower under strain. Dipoles come from the stress less the perfect supercell's, averaged over the defect's own symmetry.", "known_error": "On about 4×4×4 k-points the main method (PBEsol, or RPBE in Fe, Co and Ni) missed 63 measured volumes of solutes and vacancies in elemental metals by just over 25% of their mean size on average, with every clear sign right, which narrowly fails a mark that was set beforehand. It was worst in iron and for both vacancies that were checked, whose contractions came out about twice the measured ones. No compound was checked. The series' departures from straight lines depend on the k-mesh, and are unsure.", "definitions": "Strain and stress are positive in tension. The conventional cell's a lies along x and its b in the plane of x and y, and tensors are listed as xx, yy, zz, yz, xz and xy. The elastic dipole is minus the formation energy's slope in the strain, with the atoms' chemical potentials fixed. The relaxation volume is that energy's slope in the pressure, where 1 Å³ is 6.24 meV/GPa. It's the crystal's change of volume at a fixed number of sites. An atom's listed neighbours are only its nearest, and may leave out bonds that are over about a tenth longer. Under biaxial strain the crystal is a film on the named plane with a free face, and under uniaxial stress a bar along the named direction with free sides, both by linear elasticity.", "notes": [], "host_crystal": {"space_group": "Im-3m", "a_b_c_Å": {"PBEsol": [3.281, 3.281, 3.281], "r²SCAN": [3.304, 3.304, 3.304], "RPBE": [3.339, 3.339, 3.339]}, "volume_per_atom_Å3": {"PBEsol": 17.65, "r²SCAN": 18.04, "RPBE": 18.61}, "bulk_modulus_GPa": {"PBEsol": 206, "r²SCAN": 201, "RPBE": 186}, "elastic_constants_in_PBEsol_GPa": {"C11": 286, "C12": 166, "C44": 77}}, "structure_in_PBEsol": {"point_group_within_0.04_Å": "m-3m", "in_words": "One Sb has 8 Ta at 2.92 Å, and lies on a site of Ta, which in the perfect crystal has 8 neighbours at a mean 2.84 Å.", "nearest_atoms_Å": ["Sb 0.00 0.00 0.00", "Ta 1.68 1.68 -1.68", "Ta -1.68 -1.68 1.68", "Ta -1.68 -1.68 -1.68", "Ta -1.68 1.68 -1.68", "Ta 1.68 1.68 1.68", "Ta 1.68 -1.68 -1.68", "Ta 1.68 -1.68 1.68", "Ta -1.68 1.68 1.68"]}, "Bader_charges_and_volumes_in_PBEsol": "Sb -0.82 e and 22.1 Å³", "elastic_dipole_eV": {"PBEsol": [3.6, 3.6, 3.6, 0.0, 0.0, 0.0], "r²SCAN": [3.3, 3.3, 3.3, 0.0, 0.0, 0.0], "RPBE": [3.4, 3.4, 3.4, 0.0, 0.0, 0.0]}, "relaxation_volume_Å3": {"PBEsol": 2.8, "r²SCAN": 2.7, "RPBE": 2.9}, "slopes_of_the_formation_energy": {"meV_per_%_of_biaxial_strain": {"(1 1 0)": {"PBEsol": -35, "r²SCAN": -32, "RPBE": -34}}, "meV_per_%_of_strain_under_uniaxial_stress": {"[1 0 0]": {"PBEsol": -10, "r²SCAN": -8, "RPBE": -8}}}, "agreement_of_the_methods": "Each of the defect's volumes and slopes has 3 methods. Of the 3 that aren't close to zero, they agree on every sign, and their range is a median 9% of the largest size.", "series_in_PBEsol": {"hydrostatic_pressure": {"volume_change_%": [-1.5, 0.0, 1.5], "pressure_GPa": [3.18, 0.0, -3.0], "defect": {"change_in_formation_energy_meV": [54, 0, -55], "mean_distance_from_Sb_to_its_8_nearest_Ta_Å": [2.898, 2.917, 2.937]}}, "biaxial_strain_on_(1 1 0)": {"strain_%": [-2.0, -1.0, 0.0, 1.0, 2.0], "stress_GPa": [-6.45, -3.11, 0.0, 2.81, 5.25], "volume_change_per_unit_strain": 0.96, "defect": {"change_in_formation_energy_meV": [56, 31, 0, -37, -76], "mean_distance_from_Sb_to_its_8_nearest_Ta_Å": [2.892, 2.905, 2.917, 2.929, 2.939]}}, "uniaxial_stress_along_[1 0 0]": {"strain_%": [-1.0, 0.0, 1.0], "stress_GPa": [-1.66, 0.0, 1.61], "volume_change_per_unit_strain": 0.26, "defect": {"change_in_formation_energy_meV": [7, 0, -12], "mean_distance_from_Sb_to_its_8_nearest_Ta_Å": [2.914, 2.917, 2.92]}}}, "run_times": ["PBEsol relaxation, in the DFT code (128 atoms): 149 s on 32 vCPUs (Intel Xeon).", "PBEsol relaxation and search for lower states of the perfect supercell, in the DFT code (128 atoms): 123 s on 32 vCPUs (AMD EPYC).", "PBEsol relaxation and search for lower states, in the DFT code (128 atoms): 867 s on 32 vCPUs (AMD EPYC).", "PBEsol relaxations and searches for lower states under strain of the perfect supercell, in the DFT code, 3 runs (128 atoms): 315 to 1,614 s each on 32 vCPUs (AMD EPYC).", "PBEsol relaxations and searches for lower states under strain, in the DFT code, 3 runs (128 atoms): 1,277 to 5,550 s each on 32 vCPUs (AMD EPYC, Intel Xeon).", "r²SCAN relaxation and search for lower states of the perfect supercell, in the DFT code (128 atoms): 304 s on 32 vCPUs (AMD EPYC).", "r²SCAN relaxation and search for lower states, in the DFT code (128 atoms): 1,213 s on 32 vCPUs (AMD EPYC).", "RPBE relaxation and search for lower states of the perfect supercell, in the DFT code (128 atoms): 116 s on 32 vCPUs (AMD EPYC).", "RPBE relaxation and search for lower states, in the DFT code (128 atoms): 1,845 s on 32 vCPUs (Intel Xeon)."]}